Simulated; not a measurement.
{"material": "amorphous SiO₂/largely crystalline HfO₂ with an oxide layer of 75% La and 25% Rb", "family": "dipole layers between amorphous silica and largely crystalline hafnia", "design": {"dopant": "Rb", "codopant": "La", "share": 75}, "added_cations_1e14_per_cm2": {"La": 5.44, "Rb": 1.81}, "method": "Learned potentials made this structure. NEP89 quenched the two films, and PET-MAD relaxed them, and then, with every mass set to 25 u, melted the middle of the stack at 5000 K, held it at 3200 K for 4.5 ps, cooled it to 1400 K in 9 ps and then to 100 K, and relaxed it. r²SCAN at 500 eV (PAW, Γ point, dipole correction) then relaxed it for up to 12 steps, towards 0.12 eV/Å. Atoms tagged 0 stayed where the potentials put them, and those tagged 2 moved as one body. The undoped stacks' and crystalline oxides' values were calculated beforehand in the DFT code, with the same PAW files. A threshold shift is the vacuum step of a blank, which is the same stack with a layer of HfO₂, less this stack's.", "check_against_measurements": "This method missed its check: for six elements, differences between mean shifts were 0.32 V off, where 0.25 was allowed and predicting no change gives 0.44. That supports a large change's direction, and not its size. The other quantities are unchecked. No measured shift was compared for Rb.", "limits": "There is no silicon channel, gate metal or fixed charge, and the layer was put at the interface by hand. The potentials have no explicit long-range electrostatics. PET-MAD's energies favour large dipoles more than r²SCAN's do, so it probably exaggerates differences between layers. The slab's free faces can set its gap. The melt's height is fixed by an assumed volume for each oxide, which the added thickness mostly repeats.", "note": "This is one small glass. Its step scatters from glass to glass by 0.6 to 1.2 V, depending on the layer, so only the mean of many is a prediction. A state's shares are as the DFT code divides it among the atoms, and another division would give other shares.", "zero_of_the_shifts": "The blank only adds HfO₂ to HfO₂, which should shift nothing, yet its vacuum step lies 0.26 ± 0.05 V from that of the stack with no layer, for an unknown cause. So the zero of these shifts is unsure by about that much, and those from the blank were mostly more negative than the measured ones.", "threshold_shift_of_all_cells_V": {"mean": -1.153, "standard_error": 0.085, "cells": 126, "mean_from_the_stack_with_no_layer": -0.885}, "r2SCAN": {"vacuum_step_hafnia_less_silica_eV": 0.18, "slab_gap_eV": 3.937, "highest_filled_state_shares": {"Si": 0.0, "O": 0.95, "Hf": 0.04, "La": 0.0, "Rb": 0.0}, "lowest_empty_state_shares": {"Si": 0.2, "O": 0.65, "Hf": 0.02, "La": 0.08, "Rb": 0.05}, "threshold_shift_V": -1.706, "largest_force_left_eV_per_angstrom": 0.082, "dopants": {"La": {"effective_coordination_number": 5.33, "oxygen_bond_angstrom": 2.409, "share_of_its_oxygens_on_Si": 0.3, "share_of_its_oxygens_on_Hf": 0.65}, "Rb": {"effective_coordination_number": 4.98, "oxygen_bond_angstrom": 2.954, "share_of_its_oxygens_on_Si": 0.67, "share_of_its_oxygens_on_Hf": 0.33}}, "Si_O_Si_bridges": 45, "oxygens_on_one_Si": 6, "O_O_bonds": 0}, "structure_from_the_learned_potentials": {"cell_angstrom": [10.5, 10.5, 30.0], "elements": "Si Si O O Si O Si O Si Si O O O O O O Si O O Si O O Si O O O O O Si O O O O Si O O Si Si O O Si O Si Si O O Si Si O O O O O O Si O O O O O O O Si O O Si O Si Si O O Si O O O Hf Hf O Hf Hf O Hf Hf O O O O O O Hf O O O O O O O O O Hf Hf O O O Hf Hf O O O Hf O O O O Hf O Hf O O Hf Hf O Hf Hf Hf Hf O O O O O Hf O Hf O O O O O Hf O O O Hf La La O O O O O La O Rb La La O La Rb O O O", "tags": "101011110001111000100001101100000001100111100011101010011100011000010001112212221112122122111221222121121112122221211122121121211122221121211122111111111111111111", "positions_angstrom": [[9.534, 2.812, 12.082], [3.743, 7.962, 6.531], [10.347, 7.262, 13.262], [6.683, 7.696, 8.426], [9.302, 7.133, 12.019], [1.247, 7.881, 9.835], [7.248, 1.108, 11.868], [2.728, 5.64, 9.627], [7.82, 4.75, 7.584], [2.595, 2.684, 7.861], [5.491, 1.182, 6.698], [2.34, 0.792, 12.98], [5.88, 4.895, 12.773], [6.27, 2.432, 11.985], [6.43, 10.436, 10.991], [7.615, 5.301, 9.103], [2.109, 6.927, 8.841], [10.08, 1.79, 8.697], [6.095, 6.743, 10.826], [6.416, 6.373, 9.311], [4.412, 10.348, 8.66], [3.906, 3.559, 8.18], [4.159, 0.345, 7.123], [8.827, 8.614, 14.944], [7.608, 0.538, 13.299], [9.396, 4.462, 7.421], [4.751, 0.496, 13.811], [4.129, 0.932, 11.066], [6.806, 7.455, 6.814], [1.114, 6.364, 7.709], [6.284, 1.548, 9.194], [2.072, 2.208, 9.297], [2.573, 7.153, 5.679], [4.028, 4.717, 9.301], [5.128, 5.672, 8.648], [0.136, 3.191, 10.897], [10.105, 7.815, 9.893], [6.64, 1.864, 7.629], [7.368, 5.939, 6.559], [10.465, 1.901, 13.121], [0.786, 0.626, 12.569], [8.84, 3.918, 12.965], [10.316, 8.59, 14.311], [9.496, 8.738, 6.886], [3.752, 9.564, 6.231], [1.523, 3.654, 7.187], [3.876, 1.219, 12.686], [0.602, 1.944, 9.944], [4.577, 4.09, 10.669], [0.493, 5.216, 5.491], [7.889, 6.683, 12.691], [6.892, 3.44, 7.352], [8.579, 1.774, 11.229], [9.544, 8.254, 8.448], [1.056, 6.641, 6.117], [9.794, 6.344, 10.655], [9.353, 8.578, 11.158], [0.704, 0.626, 10.931], [3.296, 7.754, 8.096], [2.926, 1.389, 6.97], [8.011, 1.134, 7.231], [0.302, 9.794, 13.335], [5.181, 3.59, 12.062], [10.473, 7.84, 5.934], [5.292, 7.533, 6.199], [9.605, 1.288, 7.203], [10.063, 10.273, 6.821], [5.261, 0.512, 9.949], [0.107, 3.94, 6.483], [7.954, 8.522, 6.344], [10.096, 2.412, 6.095], [6.281, 6.465, 12.397], [7.892, 2.664, 16.631], [8.185, 0.239, 19.508], [1.991, 4.025, 22.692], [8.71, 0.524, 24.074], [9.753, 3.331, 17.149], [4.709, 7.529, 22.498], [3.464, 0.526, 24.083], [6.124, 2.275, 22.973], [5.608, 7.068, 18.743], [1.801, 2.016, 18.388], [4.964, 5.736, 17.058], [9.961, 4.028, 22.487], [8.53, 2.533, 20.843], [9.96, 0.527, 22.491], [4.76, 2.279, 24.45], [5.781, 9.241, 20.867], [4.709, 0.53, 22.495], [0.877, 5.776, 22.973], [2.798, 7.618, 19.355], [1.097, 0.257, 18.884], [9.64, 4.908, 15.879], [9.958, 7.527, 22.488], [1.99, 7.528, 22.693], [8.694, 5.754, 20.704], [10.008, 2.278, 24.448], [7.568, 9.277, 24.497], [7.567, 5.772, 24.502], [7.279, 5.795, 19.26], [6.124, 9.276, 22.975], [0.71, 2.285, 20.846], [5.926, 5.794, 20.851], [2.317, 2.276, 24.509], [9.934, 7.372, 20.312], [10.018, 0.626, 20.286], [3.412, 5.62, 20.731], [2.318, 9.276, 24.508], [0.156, 9.213, 20.799], [3.462, 7.526, 24.085], [7.239, 0.526, 22.682], [4.71, 4.033, 22.498], [1.989, 0.526, 22.695], [3.438, 2.293, 19.861], [0.877, 2.276, 22.977], [7.087, 6.042, 16.881], [2.042, 5.74, 19.234], [3.649, 4.763, 18.341], [10.009, 9.272, 24.448], [8.713, 7.522, 24.074], [9.927, 3.918, 20.374], [7.566, 2.273, 24.496], [4.688, 0.702, 20.28], [4.515, 7.534, 20.384], [0.876, 9.275, 22.976], [4.625, 4.026, 20.276], [7.24, 4.026, 22.683], [8.677, 4.331, 18.688], [9.707, 2.06, 18.723], [6.147, 4.046, 18.899], [7.236, 7.524, 22.69], [3.462, 4.026, 24.084], [10.008, 5.773, 24.445], [8.712, 4.023, 24.072], [0.712, 5.749, 20.834], [0.882, 4.064, 18.735], [4.759, 5.777, 24.459], [0.927, 2.465, 16.61], [2.316, 5.776, 24.504], [7.528, 2.296, 19.159], [4.18, 9.646, 19.102], [0.475, 7.007, 18.532], [4.761, 9.278, 24.454], [6.122, 5.774, 22.981], [6.581, 9.338, 14.27], [7.488, 4.326, 14.932], [3.958, 2.886, 12.896], [5.873, 1.15, 18.62], [5.9, 2.319, 20.846], [0.814, 8.292, 15.54], [8.397, 7.615, 18.933], [5.119, 1.698, 16.337], [5.255, 4.171, 15.784], [2.887, 8.13, 13.402], [6.667, 9.343, 18.397], [2.53, 9.085, 17.589], [5.472, 7.443, 13.322], [9.425, 6.997, 16.76], [1.586, 3.972, 14.379], [6.071, 10.084, 16.312], [3.176, 1.084, 17.244], [3.856, 7.181, 16.434]]}, "structure_after_r2SCAN": {"cell_angstrom": [10.5, 10.5, 30.0], "elements": "Si Si O O Si O Si O Si Si O O O O O O Si O O Si O O Si O O O O O Si O O O O Si O O Si Si O O Si O Si Si O O Si Si O O O O O O Si O O O O O O O Si O O Si O Si Si O O Si O O O Hf Hf O Hf Hf O Hf Hf O O O O O O Hf O O O O O O O O O Hf Hf O O O Hf Hf O O O Hf O O O O Hf O Hf O O Hf Hf O Hf Hf Hf Hf O O O O O Hf O Hf O O O O O Hf O O O Hf La La O O O O O La O Rb La La O La Rb O O O", "tags": "101011110001111000100001101100000001100111100011101010011100011000010001112212221112122122111221222121121112122221211122121121211122221121211122111111111111111111", "positions_angstrom": [[9.571, 2.81, 11.989], [3.743, 7.962, 6.531], [10.425, 7.166, 13.175], [6.683, 7.696, 8.426], [9.346, 7.028, 11.97], [1.257, 7.903, 9.818], [7.251, 1.262, 11.806], [2.717, 5.635, 9.6], [7.82, 4.75, 7.584], [2.595, 2.684, 7.861], [5.491, 1.182, 6.698], [2.318, 0.788, 12.958], [5.849, 4.872, 12.796], [6.294, 2.568, 11.693], [6.459, 10.488, 11.033], [7.615, 5.301, 9.103], [2.109, 6.927, 8.841], [10.08, 1.79, 8.697], [6.099, 6.703, 10.83], [6.416, 6.373, 9.311], [4.412, 10.348, 8.66], [3.906, 3.559, 8.18], [4.159, 0.345, 7.123], [8.899, 8.464, 14.865], [7.508, 0.983, 13.353], [9.396, 4.462, 7.421], [4.747, 0.297, 13.638], [4.103, 0.89, 11.007], [6.806, 7.455, 6.814], [1.114, 6.364, 7.709], [6.284, 1.548, 9.194], [2.072, 2.208, 9.297], [2.573, 7.153, 5.679], [4.028, 4.717, 9.301], [5.128, 5.672, 8.648], [0.2, 3.182, 10.853], [10.119, 7.801, 9.88], [6.64, 1.864, 7.629], [7.368, 5.939, 6.559], [10.43, 1.888, 13.081], [0.769, 0.602, 12.562], [8.803, 3.951, 12.731], [10.385, 8.482, 14.245], [9.496, 8.738, 6.886], [3.752, 9.564, 6.231], [1.523, 3.654, 7.187], [3.857, 1.135, 12.622], [0.618, 1.91, 9.935], [4.455, 4.146, 10.715], [0.493, 5.216, 5.491], [7.929, 6.634, 12.635], [6.892, 3.44, 7.352], [8.636, 1.737, 11.134], [9.544, 8.254, 8.448], [1.056, 6.641, 6.117], [9.842, 6.301, 10.578], [9.343, 8.512, 11.154], [0.701, 0.592, 10.915], [3.296, 7.754, 8.096], [2.926, 1.389, 6.97], [8.011, 1.134, 7.231], [0.285, 9.753, 13.306], [5.15, 3.602, 12.038], [10.473, 7.84, 5.934], [5.292, 7.533, 6.199], [9.605, 1.288, 7.203], [10.063, 10.273, 6.821], [5.274, 0.505, 9.948], [0.107, 3.94, 6.483], [7.954, 8.522, 6.344], [10.096, 2.412, 6.095], [6.319, 6.404, 12.403], [8.126, 1.983, 16.454], [8.381, -0.38, 18.895], [2.163, 3.374, 22.285], [8.883, -0.127, 23.667], [10.058, 2.766, 16.796], [4.881, 6.879, 22.092], [3.636, -0.124, 23.677], [6.297, 1.625, 22.567], [5.702, 6.4, 18.325], [1.873, 1.398, 18.18], [5.029, 5.059, 16.729], [10.134, 3.378, 22.081], [8.715, 1.842, 20.318], [10.133, -0.124, 22.085], [4.932, 1.629, 24.043], [6.034, 8.582, 20.463], [4.882, -0.121, 22.089], [1.05, 5.126, 22.567], [2.856, 7.035, 19.175], [1.219, -0.419, 18.63], [9.801, 4.332, 15.546], [10.131, 6.877, 22.082], [2.162, 6.877, 22.287], [8.832, 5.114, 20.325], [10.18, 1.628, 24.041], [7.74, 8.626, 24.091], [7.74, 5.121, 24.096], [7.432, 5.136, 18.862], [6.297, 8.626, 22.569], [0.888, 1.652, 20.427], [6.095, 5.14, 20.44], [2.49, 1.626, 24.102], [10.072, 6.723, 19.908], [10.104, -0.002, 19.905], [3.585, 4.968, 20.328], [2.491, 8.626, 24.102], [0.199, 8.565, 20.392], [3.635, 6.876, 23.679], [7.412, -0.125, 22.275], [4.882, 3.383, 22.091], [2.162, -0.124, 22.289], [3.588, 1.636, 19.498], [1.049, 1.625, 22.57], [7.194, 5.387, 16.447], [2.23, 5.138, 18.846], [3.799, 4.024, 18.004], [10.181, 8.622, 24.041], [8.886, 6.872, 23.668], [10.077, 3.307, 19.986], [7.739, 1.623, 24.09], [4.845, 0.065, 19.914], [4.676, 6.941, 20.002], [1.048, 8.625, 22.57], [4.806, 3.375, 19.896], [7.412, 3.376, 22.277], [8.882, 3.731, 18.288], [10.058, 1.42, 18.287], [6.318, 3.39, 18.478], [7.409, 6.873, 22.283], [3.635, 3.375, 23.678], [10.181, 5.123, 24.038], [8.885, 3.373, 23.666], [0.875, 5.134, 20.422], [1.029, 3.491, 18.386], [4.932, 5.126, 24.053], [1.294, 2.015, 16.289], [2.489, 5.126, 24.098], [7.719, 1.638, 18.589], [4.368, 8.933, 18.802], [0.612, 6.401, 18.098], [4.934, 8.628, 24.048], [6.295, 5.123, 22.574], [6.847, 9.314, 13.914], [7.568, 3.598, 14.758], [4.016, 2.779, 12.862], [5.997, 0.512, 18.236], [6.039, 1.669, 20.461], [0.912, 8.101, 15.408], [8.514, 6.958, 18.516], [4.992, 1.132, 16.111], [5.302, 3.492, 15.478], [3.029, 8.037, 13.548], [6.768, 8.705, 17.97], [2.467, 8.492, 17.409], [5.548, 7.446, 13.28], [9.509, 6.422, 16.373], [1.982, 4.003, 14.43], [6.034, 9.515, 15.906], [3.183, 0.309, 17.04], [3.646, 6.257, 16.148]]}, "run_times": ["melt and quench of 2 cells with the learned potential PET-MAD, 64 runs (162 atoms): 1,971 to 5,144 s each on 4 vCPUs (AMD EPYC, Intel Xeon).", "r²SCAN relaxation, 126 runs (162 atoms): 99 to 1,410 s each on 16 vCPUs (AMD EPYC, Intel Xeon).", "HSE06 single point, 4 runs (162 atoms): 381 to 1,614 s each on 16 vCPUs (AMD EPYC, Intel Xeon)."]}